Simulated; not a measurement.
{"formula": "Sr2GaSbO6", "space_group": "I4/m", "property": "Seebeck coefficient against doping and temperature", "of": {"carriers": "holes"}, "method": {"name": "Boltzmann equation at a constant relaxation time, on r²SCAN's bands with spin–orbit coupling", "program": "The DFT code and BoltzTraP2 26.3.1"}, "notes": ["BoltzTraP2 interpolated the bands from 223 k-points that symmetry leaves distinct, and misses further points near the edges by about 1 meV.", "Each mass is that of one parabolic band with as many holes and the same conductivity or Seebeck coefficient.", "The values without an axis are for grains of all orientations side by side.", "While one sign of carrier conducts, the coefficient depends on how the relaxation time changes with energy, and not on its length. The second set of values has scattering in proportion to the density of states, which in doped crystals missed measurements by more, nearly always falling short, and sometimes had the wrong sign.", "Doping only moves the Fermi level in the static crystal's bands, which is crude at 10²¹ per cm³. Phonon drag and polarons are left out, and whether the crystal can be so doped or so heated isn't calculated.", "The remaining notes are on the crystal's structure and ground state.", "The gap in r²SCAN is typically 20 to 30% too narrow, by our tests."], "caution": "Some of these results are doubtful; see the notes after them.", "structure": {"cell": {"a": 5.535, "c": 7.961}, "sites": [["Sr", "4d", 0, 0.5, 0.25], ["Ga", "2a", 0, 0, 0], ["Sb", "2b", 0, 0, 0.5], ["O", "4e", 0, 0, 0.2513], ["O", "8h", 0.2151, 0.2847, 0]], "relaxed_in": "r²SCAN", "starting_structure": "a calculated one from the Materials Project"}, "values": {"net_doping_per_cm3": [1e+18, 1e+19, 1e+20, 1e+21], "seebeck_coefficient_microvolt_per_K": {"300 K": [724, 525, 328, 139], "600 K": [792, 593, 395, 199], "900 K": [826, 627, 429, 231]}, "seebeck_coefficient_with_scattering_by_density_of_states_microvolt_per_K": {"300 K": [684, 486, 292, 120], "600 K": [764, 566, 368, 176], "900 K": [799, 601, 402, 205]}, "seebeck_coefficient_by_axis_microvolt_per_K": {"a": {"300 K": [730, 532, 335, 144], "600 K": [798, 600, 402, 205], "900 K": [832, 634, 435, 237]}, "c": {"300 K": [718, 520, 323, 135], "600 K": [786, 587, 389, 193], "900 K": [820, 621, 423, 225]}}, "conductivity_over_relaxation_time_1e18_per_ohm_m_s": {"300 K": [0.016, 0.16, 1.6, 15], "600 K": [0.015, 0.15, 1.5, 14], "900 K": [0.013, 0.13, 1.3, 13]}, "conductivity_over_relaxation_time_by_axis_1e18_per_ohm_m_s": {"a": {"300 K": [0.011, 0.11, 1.1, 11], "600 K": [0.01, 0.1, 1.0, 10], "900 K": [0.0093, 0.093, 0.93, 9.1]}, "c": {"300 K": [0.027, 0.27, 2.7, 25], "600 K": [0.024, 0.24, 2.3, 22], "900 K": [0.02, 0.2, 2.0, 19]}}, "fermi_level_below_the_valence_band_top_eV": {"300 K": [-0.15, -0.09, -0.03, 0.05], "600 K": [-0.36, -0.24, -0.12, 0.02], "900 K": [-0.58, -0.4, -0.22, -0.03]}, "conductivity_mass_in_electron_masses": {"300 K": [1.8, 1.8, 1.8, 1.8], "600 K": [1.9, 1.9, 1.9, 2.0], "900 K": [2.2, 2.2, 2.2, 2.2]}, "seebeck_mass_in_electron_masses": {"300 K": [6.0, 6.0, 5.9, 5.5], "600 K": [5.0, 5.0, 5.0, 4.8], "900 K": [4.4, 4.4, 4.3, 4.2]}, "highest_power_factor_over_relaxation_time_1e10_W_per_m_K2_s": {"300 K": 30, "600 K": 56, "900 K": 67}, "doping_at_that_power_factor_per_cm3": {"300 K": 7e+20, "600 K": 1e+21, "900 K": 1e+21}, "seebeck_coefficient_at_that_power_factor_microvolt_per_K": {"300 K": 163, "600 K": 199, "900 K": 231}, "gap_of_these_bands_eV": 2.25}, "ground_state": {"method": "r²SCAN", "program": "dft", "energy_above_hull_meV_per_atom": 0, "magnetic_order": "none"}, "notes_on_the_results": {"notes": ["The bands have a gap of 2.25 eV, against a gap of 2.25 eV without spin–orbit coupling.", "Within 0.3 eV of their top, the valence bands have maxima at Γ (one valley, shared by 2 bands) and at the zone-boundary point k = (0, 0, 1) (one valley, 0.02 eV lower). Here k is in the reciprocal axes of the conventional cell. Valleys with a barrier of under 15 meV between them count as one.", "The highest power factor is sought among the dopings of 10¹⁷ to 10²¹ per cm³ that give the coefficient the carriers' own sign, and leave the Fermi level within 0.5 eV of the gap. At 600 and 900 K it is still rising at one of those limits."], "on_the_method": {"known_error": "In our only tests with gaps over 1 eV in r²SCAN, on three oxides and TiCoSb, whose gaps reach 2.2 eV, it fell short of all 14 measured coefficients, typically by a third."}}, "run_times": {"this_property": ["r²SCAN+SOC single point with band energies, 3 runs (10 atoms, 4×4×4 k-mesh): from 10 s (bands at 21 k-points) to 17 s (bands at 182 k-points) on 16 vCPUs (AMD EPYC), summing to 39 s.", "BoltzTraP2, band interpolation and Boltzmann transport (10 atoms, 12 bands, 223 irreducible k-points): 10 s on 4 vCPUs (Intel Xeon).", "BoltzTraP2, band interpolation and search for valleys (10 atoms, 12 bands, 223 irreducible k-points): 3 s on 4 vCPUs (Intel Xeon).", "Together these used 11 vCPU-minutes."]}}